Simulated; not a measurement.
{"formula": "CaAg2As2", "space_group": "I4/mmm", "property": "optical response and colour of a metal", "method": {"name": "r²SCAN", "program": "dft", "known_error": "In our tests on 21 metals, its reflectance near 633 nm missed the measured one by 4 percentage points in the median, but by 19 to 28 in copper, TiN and AuAl₂, and in an earlier test by 38 in VN."}, "notes": ["The spectrum is that of independent particles, without local fields or spin–orbit coupling. The free electrons' damping isn't calculated, but taken as 0.1 eV. The transitions between bands are smeared by 0.1 eV, and their lifetimes, which would smooth peaks and dips, are left out.", "A reflectance is a flat surface's at normal incidence, and the colour is that of its mirror reflection in daylight. They and ε are means over polarisations. The film is free-standing and has that mean ε, and the sunlight is AM1.5G. The sphere is far smaller than the wavelength, and a value for a range is a mean over photon energy.", "r²SCAN puts the filled d bands of Ag too high, so any transitions from them begin too low, in a true metal by some tenths of an eV.", "The lowest plasmon is taken as the first energy at which ε₁ rises through zero with an ε₂ under 2, or under 5 if that zero is sharp. The strongest peak of energy loss can lie far higher. Over 8 eV ε₁ often grazes zero, so the plasmon can be many eV wide, and another zero could have counted. Its energy hasn't been tested against measurement."], "values": {"unscreened_plasma_energy_of_free_electrons_eV": 3.82, "least_unscreened_plasma_energy_over_polarisations_eV": 3.46, "polarisation_of_plasmon_and_onset": "along c", "lowest_plasmon_eV": 13.95, "interband_onset_eV": null, "reflectance_percent": {"450 nm": 43, "550 nm": 39, "633 nm": 41, "650 nm": 40}, "permittivity_at_633_nm": {"ε1": -1.4, "ε2": 14}, "interband_ε2": {"0.5 eV": 43, "0.75 eV": 19, "1 eV": 14, "1.25 eV": 15, "1.5 eV": 14, "2 eV": 13, "3 eV": 8.6, "5 eV": 10}, "plasmonic_quality_−ε1/ε2_at_633_nm": 0.1, "colour_CIELAB": {"L*": 69, "a*": 2, "b*": -4, "C*": 4}, "sunlight_absorbed_by_an_opaque_piece_percent": 54, "daylight_through_a_10_nm_film_percent": 39, "width_of_hyperbolic_range_eV": 0.0, "absorption_of_a_small_sphere_in_water_um2_per_um3": {"400 to 700 nm": 11, "700 to 1350 nm": 11}, "mean_interband_ε2_from_800_to_2500_nm": 19}, "structure": {"cell": {"a": 4.213, "c": 11.916}, "sites": [["Ca", "2a", 0, 0, 0], ["Ag", "4d", 0, 0.5, 0.25], ["As", "4e", 0, 0, 0.3934]], "relaxed_in": "r²SCAN", "starting_structure": "a calculated one from the Alexandria database"}, "ground_state": {"method": "r²SCAN", "program": "dft", "energy_above_hull_meV_per_atom": 90, "magnetic_order": "none"}, "notes_on_the_results": {"notes": ["The free electrons' plasma energy is 3.82 eV (3.5 across c and 4.4 along c). The plasmon is given for light polarised along c, where the crystal conducts best. That polarisation's ε₁ first rises through zero at 0.97 eV, but with an ε₂ of 33 that is too damped to count as a plasmon. The lowest zero that is sharp, or has little loss, is the plasmon at 13.95 eV.", "Up to 8 eV, the mean ε₂ of the transitions between bands has local peaks of 43 at 0.4 eV and 11 at 3.7 eV. For light polarised along c, the ε₂ of the transitions between bands is already over 1 at 0.3 eV, the lowest energy that is looked at, so no onset is given. A clear window, in which it stays under 1 just above the plasmon, is looked for only where the plasmon lies under 5 eV.", "At 633 nm, by axis, ε is 5.5 + 5.4i across c and −15 + 31i along c. Depending on the polarisation, it reflects 26% across c and 70% along c, a contrast of 44 points.", "Between 0.5 and 5 eV, a small sphere of it in water absorbs with its most prominent peak at 1.19 eV, where its cross-section for each volume is 16 μm² per μm³ and ε is −2.2 + 5.2i for the polarisation that absorbs most. By 5 eV that cross-section has risen further, to 56. The sphere's plasmon needs ε₁ near −3.5 and a small ε₂.", "From 1.73 eV to 4.93 eV, ε₁ is negative for one polarisation and positive for another, and that is the widest of several such stretches. But to count as hyperbolic it has to be larger in size than ε₂ in both, and no such range is 0.05 eV wide. Within that stretch it comes nearest at 2.56 eV, where ε is 8.6 + 4.3i across c and −12 + 14i along c."]}, "run_times": {"this_property": ["r²SCAN single point with independent-particle optics (5 atoms, 576 k-points, 76 bands, k·p interpolation between the k-points): 25 s on 4 vCPUs (AMD EPYC)."]}}